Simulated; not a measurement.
{"formula": "CaLa3Zn2", "space_group": "P4/mmm", "property": "magnetic moments under pressure", "method": {"name": "r²SCAN, from cells of slightly less and more volume with the shape and atoms relaxed, at 0 K", "program": "dft", "known_error": "In our tests of r²SCAN on three strongly magnetic metals, the net moment's fall with pressure was within 12% of the measured one in two of them, but three times too small in YFe₂, and in 29 crystals whose d ln m/d ln V was 1 or more, another meta-GGA found no magnetic order in half, and typically differed by a factor of two in the rest."}, "caution": "The crystal's structure or ground state is in some doubt; see the notes after the results.", "values": {"log_moment_slope_with_log_volume": -0.71, "hydrostatic_bulk_modulus_GPa": 29.0}, "structure": {"cell": {"a": 3.829, "c": 12.829}, "sites": [["Ca", "1a", 0, 0, 0], ["La", "1d", 0.5, 0.5, 0.5], ["La", "2h", 0.5, 0.5, 0.2265], ["Zn", "2g", 0, 0, 0.3577]], "relaxed_in": "r²SCAN", "starting_structure": "a calculated one from the Alexandria database"}, "ground_state": {"method": "r²SCAN", "program": "dft", "energy_above_hull_meV_per_atom": 21, "magnetic_order": "ferrimagnetic", "kind_of_order_is_decided_in_this_method": false}, "notes_on_the_results": {"notes": ["With 2% less and more volume (steps of 0.02 in ln V), and the shape and atoms relaxed, in the same magnetic order, the pressure changes by +0.60 and −0.56 GPa, which is a bulk modulus of 29.0 GPa. Each 1% of volume changes a by 0.17% and c by 0.66%.", "The integral of the spin density's size, which is 0.24 μB per atom, changes by +1.26% when squeezed and by −1.59% when stretched, so d ln m/d ln V is −0.71. The net moment changes by −0.016 and +0.023 μB per formula unit.", "The remaining notes are on the crystal's structure and ground state.", "The magnetic order is undecided, since a rougher run with opposed spins, which are slight within the atomic spheres, ended near or below parallel spins and wasn't followed up. DFT often gives a metal weak moments that the real one lacks, so this one's may not be real."]}, "run_times": {"this_property": ["r²SCAN relaxation in a fixed cell, 5 runs (6 atoms, 486 k-points, spin-polarised): from 29 s (1 step) to 2.1 min (4 steps) on 16 vCPUs, summing to 6.1 min."]}}